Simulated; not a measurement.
{"formula": "Er2Ni2Sn", "space_group": "P4/mbm", "property": "Bader charges", "method": {"name": "r²SCAN, with Bader's analysis of the density", "program": "our DFT code", "known_error": "In our tests on ten compounds of lanthanides with 4f in the core, our DFT code's charge on the lanthanide was 0.03 to 0.08 e higher than VASP's, and no other element's differed by more."}, "notes": ["A Bader charge is not an oxidation state: in a salt it's usually smaller, and in an alloy it also counts how the atoms share the space.", "Our own script averages the atoms' charges, and gives any maximum of the density on a bond between two like atoms of a non-metal or metalloid to those atoms.", "Electrons between the atoms, as in an electride, count as an atom's unless the density has a maximum there.", "The values leave out spin–orbit coupling.", "The remaining notes are on the crystal's structure and ground state.", "A real form can lie above another if it is made at high pressure or temperature. DFT can also misrank two forms, as r²SCAN puts rutile above anatase, and hcp Co above bcc.", "Er is calculated as trivalent, with its 4f electrons held in the core, so their moment and levels are left out. Its PAW file is pslibrary's, regenerated with an added f projector that was set by agreement with VASP.", "The ground state's values with spin–orbit coupling are our DFT code's without it, plus the changes that VASP finds in r²SCAN, since our DFT code can't add it with our PAW files that hold 4f electrons in the core."], "structure": {"cell": {"a": 7.263, "c": 3.601}, "sites": [["Er", "4g", 0.1734, 0.6734, 0], ["Ni", "4h", 0.3796, 0.8796, 0.5], ["Sn", "2b", 0, 0, 0.5]], "relaxed_in": "r²SCAN", "starting_structure": "a calculated one from the Materials Project"}, "values": {"mean_charges_e": {"Er": 1.47, "Ni": -1.06, "Sn": -0.82}, "mean_basin_volumes_Å3": {"Er": 15.6, "Ni": 18.2, "Sn": 27.2}}, "ground_state": {"method": "r²SCAN", "program": "our DFT code", "energy_above_hull_meV_per_atom": 18, "magnetic_order_without_4f_moments": "none"}, "notes_on_the_results": {"notes": ["The remaining notes are on the crystal's structure and ground state.", "The crystal lies 18 meV per atom above another structure of this formula, one from OQMD in space group Cmmm."]}, "run_times": {"this_property": ["Our DFT code, r²SCAN single point with Bader charges (10 atoms, 448 k-points): 35 s on 4 vCPUs (AMD EPYC)."]}}